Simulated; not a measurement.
{"formula": "Co5InAl4", "space_group": "P4/mmm", "property": "magnetic ground state among collinear orders", "method": {"name": "r²SCAN", "program": "dft", "known_error": "On metals of V to Ni other than oxides and halides in our tests, it told rightly whether a magnet has a net moment or is an antiferromagnet in 82 of 96, made strong magnets' net moments 14% too large on average, and gave moments to 13 of 22 that have no magnetic order. Its competing phases and elements may have used any of our builds. Put on one zero, their energies agreed within 0.13 meV per atom in nine of ten, but about one magnetic run in fifty ended in another state."}, "notes": ["The moments are spins alone, and a site's is that within a sphere whose radius is about 0.4 of its atom's shortest bond.", "A label such as Co1 counts that element's sites, in the structure's order.", "r²SCAN puts the magnetic metals Cr, Fe and Co too low in energy beside many of their compounds, so one that has been made can seem unstable, most of all where that element is among its competing phases.", "Plain r²SCAN's moments in the antiferromagnetic metals that we tested were about right where the measured ones are large, but 1 to 2 μB too high where those are about 2 μB or less. Plain r²SCAN also gives moments, small or large, to many metals that have no magnetic order."], "caution": "Some of these results are doubtful; see the notes after them.", "values": {"magnetic_order": "antiferromagnetic", "kind_of_order_is_decided_in_this_method": true, "net_moment_μB_per_formula_unit": 0.0, "site_moments_μB": {"Co1": [0.65, -0.65], "Co2": [0.6, -0.6], "Co3": [0.9, -0.9]}, "list_of_orders": [{"order": "the ground state's order (spins opposed in all of the Co2–Co3 pairs at 2.78 Å, all of the Co1–Co2 pairs at 2.78 Å, half of the Co1–Co1 pairs at 2.87 Å and none of the Co3–Co3 pairs at 3.51 Å)", "energy_meV_per_magnetic_atom": -14.4}, {"order": "spins opposed in none of the Co2–Co3 pairs at 2.78 Å, all of the Co1–Co2 pairs at 2.78 Å, half of the Co1–Co1 pairs at 2.87 Å and none of the Co3–Co3 pairs at 3.51 Å", "energy_meV_per_magnetic_atom": -14.3}, {"order": "spins opposed in none of the Co2–Co3 pairs at 2.78 Å, none of the Co1–Co2 pairs at 2.78 Å, half of the Co1–Co1 pairs at 2.87 Å and none of the Co3–Co3 pairs at 3.51 Å (0.4 to 0.7 μB on Co)", "energy_meV_per_magnetic_atom": -12.5}, {"order": "spins opposed in all of the Co2–Co3 pairs at 2.78 Å, all of the Co1–Co2 pairs at 2.78 Å, none of the Co1–Co1 pairs at 2.87 Å and none of the Co3–Co3 pairs at 3.51 Å (0.4 to 0.7 μB on Co)", "energy_meV_per_magnetic_atom": 0}]}, "structure": {"cell": {"a": 2.877, "c": 14.66}, "sites": [["Co", "1a", 0, 0, 0], ["Co", "2g", 0, 0, 0.19], ["Co", "2g", 0, 0, 0.38], ["In", "1d", 0.5, 0.5, 0.5], ["Al", "2h", 0.5, 0.5, 0.0955], ["Al", "2h", 0.5, 0.5, 0.2869]], "relaxed_in": "r²SCAN", "starting_structure": "a calculated one from the Alexandria database"}, "ground_state": {"method": "r²SCAN", "program": "dft", "energy_above_hull_meV_per_atom": 65}, "notes_on_the_results": {"notes": ["By their coarse meshes of k-points, the list's energies can be several meV off.", "Spins are opposed in all of the Co1–Co2 pairs at 2.79 Å and in all of the Co2–Co3 pairs at 2.79 Å.", "This is the lowest state found from 30 collinear starts. The list's distances and energies, per Co, are from rougher runs with fewer k-points, on the structure relaxed from parallel spins. With the two compared states relaxed and with the full k-points, this state lies 17.3 meV per Co below the state that parallel spins led to. Some spins of a parallel start turned over by themselves, so there is no relaxed parallel state to compare with. The list leaves out further states, from −8.9 up.", "In its magnetic order, a distortion strains the crystal by up to 1.2%, which is averaged out in the structure that is given."]}}